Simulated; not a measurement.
{"formula": "La2O3", "space_group": "Ia-3", "property": "point defect", "of": {"defect": "Zr on La's site", "site": ["La", "8a", 0, 0, 0]}, "method": {"name": "HSE06 supercell at one k-point, with the atoms relaxed from where r²SCAN left them after a search in PBEsol, and corrected for its size, with r²SCAN's changes of energy in a larger supercell of 160 atoms", "program": "VASP 6.6.1, with our DFT code for the band gap and the permittivities, and pydefect 0.10.1 for the correction", "known_error": "Twenty donors' levels were 0.13 eV from measured ones on average, but the eight deeper than 0.1 eV were 0.3 off and the worst 1.2; those tests had no larger supercell and no relaxation in the hybrid."}, "notes": ["The remaining notes are on the crystal's structure and ground state.", "The gap in r²SCAN is typically 20 to 30% too narrow, by our tests."], "caution": "Some of these results are doubtful; see the notes after them.", "values": {"host_band_gap_eV": 4.94, "stable_charges": [1, 0], "transition_levels": [{"charges": "+1/0", "above_valence_band_eV": 4.49, "below_conduction_band_eV": 0.45}], "capture_of_a_carrier": {"charge_before": 0, "captures": "hole", "zero_phonon_line_eV": 4.49, "relaxation_energy_eV": 0.94, "mean_phonon_energy_meV": 46, "huang_rhys_factor": 20.4, "classical_barrier_to_nonradiative_capture_eV": 3.36, "emission_peak_if_radiative_eV": 3.55, "emission_width_at_300_K_eV": 0.58}}, "structure": {"cell": {"a": 11.379}, "sites": [["La", "8a", 0, 0, 0], ["La", "24d", 0.2789, 0, 0.25], ["O", "48e", 0.102, 0.1393, 0.6285]], "relaxed_in": "r²SCAN", "starting_structure": "a calculated one from the Materials Project"}, "ground_state": {"method": "r²SCAN", "program": "our DFT code", "energy_above_hull_meV_per_atom": 0, "magnetic_order": "none"}, "notes_on_the_results": {"notes": ["Charges from +1 to −1 were calculated, in a supercell of 80 atoms whose images lie 11.4 Å apart. There, at one mean-value k-point, away from Γ, VASP relaxed 22 defect structures with PBEsol, and then, with r²SCAN, the best at each charge that the defect held. A relaxation stops, often at its first step in the second functional, once it is predicted to gain under 4 meV more in the first or 8 meV in the second, and that gain is counted. One that runs out of steps may have up to 50 meV left. The size correction (after Kumagai and Oba) uses a static permittivity of 17.3. Each of two sites of La had its own search through the charges. The numbers here are for the site La1, on which the defect costs least in r²SCAN, to within 0.05 eV, at a charge of 0.", "VASP then relaxed the perfect cell and four of the defect's structures in HSE06, on the same lattice. The perfect cell's atoms moved by up to 0.01 Å, which gained 0.00 eV, and the defect's structures were given the same moves beforehand. The valence-band top is the perfect cell's highest level, moved by r²SCAN's step from its k-point to the true top. The gap of 4.94 eV is HSE06's by our DFT code on r²SCAN's structure, plus the 0.02 eV by which relaxing widened it at the cell's k-point.", "With r²SCAN, VASP also relaxed the states that are stable or nearly so in a larger supercell, of 160 atoms whose images lie 16.1 Å apart, and corrected them likewise. That changed their energies by −0.01 eV at +1 and +0.04 eV at 0. HSE06 wasn't run in that cell, and its energies at those charges are given the same changes.", "As the Fermi level rises through the gap, the defect's charge goes from +1 to 0. (+1/0) lies 4.49 eV above the valence-band top and 0.45 eV below the conduction-band bottom. No negative state was found to be stable in the gap (though the crossing (0/−1) lies only 0.38 eV inside the conduction band).", "Counting from the valence-band top, the study from r²SCAN's energies, in HSE06's gap of 4.92 eV on r²SCAN's structure, has (+1/0) at 4.37 eV.", "At a charge of +1, it has 6 O at 2.17 Å, where La had 6 O at 2.45 Å. At a charge of 0, with one unpaired electron and 80% of the atoms' spin on four La, it has 6 O at 2.12 to 2.19 Å, where La had 6 O at 2.45 Å.", "The defect's own relaxation in HSE06 gained 0.02 eV at +1, 0.01 eV at 0 and 0.03 eV at −1.", "At a charge of 0 the defect can capture a hole from the valence-band top, which frees 4.49 eV. The atoms then move, by 3.2 amu^½ Å in mass-weighted distance, and give 0.94 eV to phonons, so the emission peaks at 3.55 eV. Of that relaxation, 0.25 eV is the correction for the cell's size, mostly for the ions' polarisation beyond it. The motion and its forces are only those within the cell. By the forces that set off that motion, the phonons' mean energy is 46 meV, and so the Huang–Rhys factor is 20. That makes the band 0.49 eV wide at half its height in the cold, and 0.58 eV at 300 K. The two states' parabolas cross 3.4 eV up, which is the classical barrier to capture without light. Any error in HSE06's gap passes into these energies. Stiff modes rule the phonons' mean energy, so the Huang–Rhys factor is a lower bound. In our one test, HSE06 put the emission of C in GaN 0.6 eV too low.", "Where Zr has a partly filled d or f shell, its levels are less sure, since its starting structures and spins are r²SCAN's, and a hybrid too can misplace such a shell. Much of the conduction-band bottom lies on La, whose 4f levels r²SCAN misplaces, so the defect's levels are less sure than usual. Not every starting structure settled in the search for a distortion that traps an electron at a charge of +1, so a lower state at a charge of 0 may have been missed. At a charge of −1 the extra electrons spread widely from each of the search's usual starting structures that settled in PBEsol, whose conduction band lies too low. So three distorted starting structures were relaxed again at a k-point where that band lies 0.29 eV higher. The lowest structure that kept those electrons localised was relaxed in r²SCAN at the usual k-point, and kept them there too.", "The levels on the other site are only for information, and are from r²SCAN's energies in the first supercell, counted from HSE06's valence-band top. On La2 it costs as much in mid-gap, and has (+1/−1) unsettled at 4.73 eV. So a lower state on another site may have been missed.", "Places off the site weren't searched at a charge of +1, and so small an ion may lie lower at one. Only the nearest neighbours are listed, so longer bonds may be left out. An element's sites are numbered in the order in which the structure lists them.", "HSE06 often makes so wide a gap too narrow, by a few tenths of an eV or, in the widest, by over 2 eV, so levels may lie further from one edge or both than is given, and one just inside the true gap may be missed.", "Another form of this crystal is 3 meV per atom lower, so this one may be unstable to a distortion that this supercell can't hold."]}, "run_times": {"this_property": ["Our DFT code, r²SCAN single point (40 atoms, 3×3×3 k-mesh): 14 s on 4 vCPUs (AMD EPYC).", "Our DFT code, HSE06 single point with band energies (40 atoms, 2×2×2 k-mesh, bands at 2 k-points): 3.7 min on 16 vCPUs (AMD EPYC).", "Our DFT code, r²SCAN single point with band energies (40 atoms, 3×3×3 k-mesh, bands at 4 k-points): 11 s on 16 vCPUs (AMD EPYC).", "Our DFT code, r²SCAN DFPT Γ-point phonons, permittivity and Born charges with their ground state (40 atoms, 3×3×3 k-mesh, further k-points of its own for the field's response): 2.3 min on 16 vCPUs (AMD EPYC).", "pydefect, finite-size charge corrections, 44 runs: 2 to 6 s each on 4 vCPUs, summing to 1.9 min.", "Its runs, timed or not, include those on the perfect crystal, and the semilocal search for the defect's structures."]}}